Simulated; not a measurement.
{"formula": "InTaO4", "space_group": "Pbcn", "property": "Bader charges", "method": {"name": "r²SCAN, with Bader's analysis of the density", "program": "our DFT code", "known_error": "In our tests on over 100 crystals, our DFT code's and VASP's mean charges of an element differed by 0.01 e in the median, and by about 0.3 e at most, in perchlorates, where our DFT code's match a calculation with all the electrons."}, "notes": ["A Bader charge is not an oxidation state: in a salt it's usually smaller, and in an alloy it also counts how the atoms share the space.", "Our own script averages the atoms' charges, and gives any maximum of the density on a bond between two like atoms of a non-metal or metalloid to those atoms.", "The values leave out spin–orbit coupling.", "The remaining notes are on the crystal's structure and ground state.", "In a wide-gap oxide of Ti, V, Nb, Ta, Mo or W, the gap in r²SCAN is typically 0 to 15% below the measured edge of absorption, by our tests."], "caution": "The crystal's structure or ground state is in some doubt; see the notes after the results.", "values": {"mean_charges_e": {"In": 2.01, "Ta": 3.05, "O": -1.26}, "mean_basin_volumes_Å3": {"In": 11.2, "Ta": 9.2, "O": 12.8}}, "structure": {"cell": {"a": 4.559, "b": 12.374, "c": 5.072}, "sites": [["In", "4c", 0, 0.0704, 0.25], ["Ta", "4c", 0, 0.3246, 0.25], ["O", "8d", 0.2377, 0.1995, 0.0624], ["O", "8d", 0.2438, 0.4335, 0.097]], "relaxed_in": "r²SCAN", "starting_structure": "a guess, made by putting other elements into another crystal's structure, and relaxing or resizing it with learned potentials"}, "ground_state": {"method": "r²SCAN", "program": "our DFT code", "energy_above_hull_meV_per_atom": 100, "magnetic_order": "none"}, "notes_on_the_results": {"notes": ["The remaining notes are on the crystal's structure and ground state.", "The crystal lies 100 meV per atom above another structure of this formula, a measured one (COD 4329321) in space group P2/c."]}, "run_times": {"this_property": ["Our DFT code, r²SCAN single point with Bader charges (24 atoms, 128 k-points): 35 s on 4 vCPUs (AMD EPYC)."]}}